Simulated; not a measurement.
{"formula": "Ba2Ag3ZnIn4", "space_group": "P-4m2", "property": "plasma frequency and Fermi velocity", "method": {"name": "r²SCAN", "program": "The DFT code and BoltzTraP2 26.3.1", "known_error": "In our tests on 28 metals, its plasma frequencies missed the measured ones by 13% in the median and were mostly too high, most of all in the magnets Fe and FeSn, at 1.7 and 2.6 times the measured."}, "notes": ["BoltzTraP2 interpolated the bands from 3410 irreducible k-points. The sums over the Fermi surface are at 300 K, without spin–orbit coupling. The plasma frequency is Drude's, unscreened. All electrons are taken to have one mean free path λ, which isn't calculated. Correlations that make electrons heavier are left out."], "values": {"plasma_frequency_eV": 4.42, "rms_fermi_velocity_1e5_m_per_s": 6.0, "resistivity_times_mean_free_path_1e-16_ohm_m2": 16.0, "lowest_plasma_frequency_eV": 3.03, "highest_plasma_frequency_eV": 4.97, "resistivity_times_mean_free_path_along_best_axis_1e-16_ohm_m2": 12.4, "resistivity_times_mean_free_path_along_worst_axis_1e-16_ohm_m2": 37.6}, "structure": {"cell": {"a": 4.805, "c": 11.55}, "sites": [["Ba", "2g", 0, 0.5, 0.2433], ["Ag", "1a", 0, 0, 0], ["Ag", "2g", 0, 0.5, 0.6346], ["Zn", "1b", 0.5, 0.5, 0], ["In", "1c", 0.5, 0.5, 0.5], ["In", "1d", 0, 0, 0.5], ["In", "2g", 0, 0.5, 0.8794]], "relaxed_in": "r²SCAN", "starting_structure": "a calculated one from the Alexandria database"}, "ground_state": {"method": "r²SCAN", "program": "dft", "energy_above_hull_meV_per_atom": 46, "magnetic_order": "none"}, "notes_on_the_results": {"notes": ["The plasma frequency is 4.97 eV in the ab plane and 3.03 along c, with a root mean square of 4.42. On their own k-mesh, these sums have 0.55 states per eV and atom at the Fermi level.", "The resistivity times λ is 12.4 × 10⁻¹⁶ Ω m² in the ab plane and 37.6 along c, with a harmonic mean of 16.0."]}, "run_times": {"this_property": ["r²SCAN single point with band energies (10 atoms, 192 k-points, bands at 40 k-points): 28 s on 4 vCPUs (AMD EPYC).", "r²SCAN single point with band energies, 12 runs (10 atoms, 192 k-points): from 17 s (bands at 90 k-points) to 68 s (bands at 1,136 k-points) on 16 vCPUs, summing to 9.0 min.", "BoltzTraP2, band interpolation and Boltzmann transport, 5 runs (10 atoms, 7 bands): from 4 s (40 irreducible k-points) to 14 s (1,260 irreducible k-points) on 4 vCPUs (AMD EPYC), summing to 37 s.", "BoltzTraP2, band interpolation and Boltzmann transport (10 atoms, 7 bands, 3,410 irreducible k-points): 69 s on 32 vCPUs (AMD EPYC).", "Together these used 3.1 vCPU-hours."]}}